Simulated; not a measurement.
{"formula": "Ba3DyRu2O9", "space_group": "P6_3/mmc", "property": "magnetic ground state among collinear orders", "method": {"name": "r²SCAN", "program": "our DFT code", "known_error": "On insulators without a U in our tests, it told rightly whether a magnet has a net moment or is an antiferromagnet in 124 of 135, missed measured ordered moments by 0.4 μB on average, and gave an order to 9 of 22 that really have none. Its competing phases and elements may have used one too. Put on one zero, their energies agreed within 0.13 meV per atom in nine of ten, but about one magnetic run in fifty ended in another state."}, "notes": ["The moments are spins alone, and a site's is that within a sphere whose radius is about 0.4 of its atom's shortest bond. That holds only a third to three quarters of a 4d or 5d ion's spin.", "A label such as O1 counts that element's sites, in the structure's order.", "Dy is calculated as trivalent, with its 4f electrons held in the core, so their moment and levels are left out. Its PAW file is pslibrary's, regenerated with an added f projector that was set by agreement with VASP."], "caution": "Some of these results are doubtful; see the notes after them.", "values": {"magnetic_order_without_4f_moments": "antiferromagnetic", "kind_of_order_is_decided_in_this_method": true, "net_moment_without_4f_moments_μB_per_formula_unit": 0.0, "site_moments_without_4f_moments_μB": {"Ru": [1.36, -1.36], "O1": [0.09, -0.09], "O2": [0.12, -0.12]}, "list_of_orders": [{"order": "the ground state's order (spins opposed in none of the Ru–Ru pairs at 2.56 Å and all at 5.80 Å)", "energy_meV_per_magnetic_atom": -18.8}, {"order": "spins opposed in none of the Ru–Ru pairs at 2.56 Å and 2/3 at 5.80 Å", "energy_meV_per_magnetic_atom": -18.2}, {"order": "spins opposed in none of the Ru–Ru pairs at 2.56 Å and 1/3 at 5.80 Å", "energy_meV_per_magnetic_atom": -11.8}, {"order": "parallel spins", "energy_meV_per_magnetic_atom": 0}, {"order": "spins opposed in all of the Ru–Ru pairs at 2.56 Å and none at 5.80 Å", "energy_meV_per_magnetic_atom": 73}]}, "structure": {"cell": {"a": 5.911, "c": 14.463}, "sites": [["Ba", "2b", 0, 0, 0.25], ["Ba", "4f", "1/3", "2/3", 0.0982], ["Dy", "2a", 0, 0, 0], ["Ru", "4f", "1/3", "2/3", 0.6617], ["O", "6h", 0.5111, 0.0222, 0.25], ["O", "12k", 0.1758, 0.3516, 0.5886]], "relaxed_in": "r²SCAN", "starting_structure": "a measured one from the Crystallography Open Database"}, "ground_state": {"method": "r²SCAN", "program": "our DFT code", "energy_above_hull_meV_per_atom": 0}, "notes_on_the_results": {"notes": ["By their coarse meshes of k-points, the list's energies can be several meV off.", "Spins are parallel out to 2.55 Å, and opposed in all of the Ru–Ru pairs at 5.79 Å and in none at 5.91 Å. The spins form alternating (100) layers, 1.7 to 3.4 Å apart.", "This is the lowest state found from ten collinear starts. The list's distances and energies, per Ru, are from rougher runs with fewer k-points, on the structure relaxed from parallel spins. With the two compared states relaxed and with the full k-points, this state lies 19.0 meV per Ru below parallel spins. The list leaves out further states, from +46 up. In the list, the state at +73 is a metal.", "Without a U, the gap in r²SCAN of a compound with moments on an open d shell can be several times too narrow.", "The ground state leaves out spin–orbit coupling, which is strong on Ru, and can change or remove the moments, and with them the order and any gap."]}}